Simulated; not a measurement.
{"material": "amorphous SiO₂/largely crystalline HfO₂ with an oxide layer of La, at 10.9×10¹⁴ cations/cm²", "family": "thinner and thicker dipole layers between amorphous silica and largely crystalline hafnia", "design": {"dopant": "La", "codopant": null, "share": 50, "cations": 12}, "added_cations_1e14_per_cm2": {"La": 10.88}, "method": "Learned potentials made this structure. NEP89 quenched the two films, and PET-MAD relaxed them, and then, with every mass set to 25 u, melted the middle of the stack at 5000 K, held it at 3200 K for 4.5 ps, cooled it to 1400 K in 9 ps and then to 100 K, and relaxed it. r²SCAN at 500 eV (PAW, Γ point, dipole correction) then relaxed it for up to 12 steps, towards 0.12 eV/Å. Atoms tagged 0 stayed where the potentials put them, and those tagged 2 moved as one body. The undoped stacks' and crystalline oxides' values were calculated beforehand in the DFT code, with the same PAW files. A threshold shift is the vacuum step of a blank, which is the same stack with a layer of HfO₂, less this stack's. The blank's layer has as many cations as this one. What HSE06 adds to the blank is taken from a blank with eight. No cell was tested for whether bonds still join the silica to the hafnia.", "check_against_measurements": "At this dose the method failed its check. With La, Al and Y, mean shifts from the blank were 0.37 V off, where predicting no shift gives 0.29, though the three came out in the measured order. From the stack with no layer, which wasn't the check's zero, they were 0.20 V off. The measured values were interpolated or scaled from other doses, and the other elements and quantities are unchecked at this one. Measured with La alone, in other stacks: −55 mV for each 10¹⁴/cm² (Suarez-Segovia et al., IEEE Electron Device Letters), and −0.35 V from a cap of unknown dose (Sato et al., VLSI Symposium 2008).", "limits": "There is no silicon channel, gate metal or fixed charge, and the layer was put at the interface by hand. The potentials have no explicit long-range electrostatics. PET-MAD's energies favour large dipoles more than r²SCAN's do, so it probably exaggerates differences between layers. The slab's free faces can set its gap. The melt's height is fixed by an assumed volume for each oxide, which the added thickness mostly repeats.", "note": "This is one small glass. Its step scatters from glass to glass by 0.6 to 1.2 V, depending on the layer, so only the mean of many is a prediction. A state's shares are as the DFT code divides it among the atoms, and another division would give other shares.", "zero_of_the_shifts": "The blank only adds HfO₂ to HfO₂, which should shift nothing, yet its vacuum step lies 0.41 ± 0.05 V from that of the stack with no layer, for an unknown cause. So the zero of these shifts is unsure by about that much, and those from the blank were mostly more negative than the measured ones.", "threshold_shift_of_all_cells_V": {"mean": -0.911, "standard_error": 0.063, "cells": 128, "mean_from_the_stack_with_no_layer": -0.501}, "r2SCAN": {"vacuum_step_hafnia_less_silica_eV": -1.276, "slab_gap_eV": 3.958, "highest_filled_state_shares": {"O": 0.92, "Si": 0.01, "Hf": 0.01, "La": 0.06}, "lowest_empty_state_shares": {"O": 0.39, "Si": 0.0, "Hf": 0.61, "La": 0.0}, "threshold_shift_V": 0.228, "largest_force_left_eV_per_angstrom": 0.193, "dopants": {"La": {"effective_coordination_number": 5.73, "oxygen_bond_angstrom": 2.441, "share_of_its_oxygens_on_Si": 0.47, "share_of_its_oxygens_on_Hf": 0.49}}, "Si_O_Si_bridges": 40, "oxygens_on_one_Si": 16, "O_O_bonds": 0}, "structure_from_the_learned_potentials": {"cell_angstrom": [10.5, 10.5, 31.0], "elements": "O O Si O O Si O O O O Si Si O Si O O Si Si Si O Si O O O Si Si O O O O Si Si O O O O Si O O O O O Si O Si Si O Si O O O O Si O O O O O O O O Si O Si Si Si O O Si O O O O O Hf O O O O O O Hf Hf Hf Hf O Hf Hf O O O O O O O Hf O Hf O O O O O O Hf O Hf Hf O O Hf O Hf O O O O O Hf Hf Hf O O Hf O O O Hf O O O Hf Hf O O Hf O O O O Hf Hf O O O La O La La La La La La O O O O O O La O O O O La O O La O O O La La O", "tags": "100111001101111001110010100101000110100000010100001100010110011111110101211221212111122111112222212112211222112221221111111122221112212212112222111111111111111111111111111111", "positions_angstrom": [[1.826, 4.204, 9.617], [4.109, 6.675, 7.479], [1.584, 4.051, 8.002], [9.058, 10.459, 11.933], [6.355, 5.478, 11.706], [1.774, 2.88, 10.565], [2.352, 7.379, 5.726], [8.678, 5.124, 7.619], [2.547, 2.66, 11.937], [8.75, 3.718, 9.742], [1.629, 8.667, 6.446], [9.581, 6.391, 12.997], [0.935, 10.038, 12.583], [1.679, 8.606, 9.675], [6.566, 9.583, 12.485], [1.655, 8.47, 8.073], [7.398, 9.168, 8.535], [3.286, 6.789, 11.554], [7.486, 10.351, 11.437], [4.477, 7.437, 14.863], [3.836, 0.393, 6.304], [2.869, 3.189, 7.534], [2.846, 6.147, 13.046], [0.127, 3.354, 7.838], [2.947, 7.083, 14.459], [7.943, 5.652, 6.255], [7.91, 9.407, 5.435], [0.238, 9.114, 10.224], [6.96, 10.434, 7.615], [2.061, 7.333, 10.608], [5.672, 6.67, 7.899], [6.789, 10.482, 5.994], [5.194, 10.15, 5.754], [2.854, 9.708, 9.964], [5.254, 2.384, 12.799], [5.534, 3.272, 6.66], [10.238, 9.319, 11.76], [0.074, 8.82, 5.958], [6.182, 8.06, 8.595], [6.534, 6.389, 6.568], [7.602, 4.289, 5.383], [2.514, 9.981, 6.052], [3.943, 3.288, 6.305], [4.46, 0.97, 10.593], [9.007, 8.393, 6.161], [6.181, 9.513, 17.006], [3.984, 0.674, 7.91], [2.973, 6.073, 6.473], [8.116, 2.613, 7.286], [3.692, 1.853, 5.55], [2.102, 1.623, 9.573], [5.416, 3.39, 10.327], [9.042, 3.619, 8.134], [3.614, 4.779, 5.651], [7.008, 1.477, 5.35], [3.995, 5.622, 10.697], [8.846, 6.849, 5.608], [8.747, 3.093, 12.459], [0.22, 2.809, 11.038], [8.65, 8.45, 7.759], [5.913, 5.393, 8.867], [3.377, 0.653, 9.412], [6.958, 1.338, 11.08], [9.448, 3.834, 11.213], [5.515, 2.071, 11.241], [5.497, 5.017, 10.427], [9.632, 7.937, 12.374], [4.564, 9.463, 17.235], [7.038, 2.917, 6.12], [7.704, 9.55, 10.037], [1.665, 5.462, 7.224], [6.832, 8.071, 16.588], [0.548, 5.992, 25.644], [9.411, 5.988, 21.936], [2.788, 4.432, 21.553], [8.188, 7.733, 23.635], [5.468, 0.738, 23.83], [1.245, 3.862, 20.475], [8.232, 2.482, 25.589], [10.419, 2.703, 17.833], [0.542, 2.492, 25.649], [5.467, 9.712, 20.198], [2.92, 7.743, 21.325], [8.286, 7.788, 18.042], [5.392, 3.996, 16.823], [0.541, 9.495, 25.65], [6.94, 4.233, 25.217], [5.559, 5.858, 20.226], [9.345, 9.398, 17.453], [3.564, 3.24, 16.349], [3.955, 0.618, 19.842], [3.994, 4.344, 19.964], [8.188, 4.231, 23.631], [8.232, 9.478, 25.595], [5.467, 4.238, 23.827], [1.69, 7.743, 25.221], [0.217, 0.74, 23.833], [2.743, 0.567, 21.526], [2.938, 7.749, 23.634], [3.797, 2.474, 21.876], [6.746, 9.665, 18.575], [8.188, 0.73, 23.637], [5.467, 7.741, 23.829], [6.929, 9.287, 21.451], [5.054, 2.517, 20.057], [0.215, 7.743, 23.834], [4.352, 2.488, 24.116], [6.938, 7.733, 25.22], [6.458, 3.926, 20.48], [7.23, 3.33, 16.141], [1.688, 0.743, 25.224], [8.237, 5.977, 25.59], [9.603, 2.487, 24.118], [9.102, 0.88, 19.688], [5.791, 2.486, 25.644], [2.983, 9.494, 25.594], [4.224, 6.02, 21.914], [1.29, 1.203, 20.322], [8.109, 4.377, 21.552], [8.163, 7.678, 21.456], [10.335, 2.565, 19.781], [1.686, 9.736, 17.175], [9.674, 6.502, 17.468], [8.211, 0.564, 21.485], [2.939, 4.241, 23.631], [2.988, 5.993, 25.585], [2.986, 2.496, 25.592], [9.605, 5.987, 24.118], [9.362, 9.487, 22.02], [6.878, 6.048, 21.815], [5.223, 4.687, 14.884], [9.601, 9.49, 24.121], [6.937, 0.733, 25.221], [6.369, 1.132, 20.779], [5.795, 5.986, 25.641], [4.355, 5.99, 24.112], [9.11, 2.464, 21.905], [0.217, 4.238, 23.833], [7.175, 7.011, 19.587], [4.194, 9.528, 21.947], [1.693, 4.24, 25.219], [4.351, 9.49, 24.119], [5.79, 9.486, 25.647], [2.938, 0.747, 23.637], [5.324, 2.374, 18.122], [0.244, 5.971, 19.836], [0.071, 6.419, 14.264], [0.123, 1.731, 13.406], [3.329, 10.176, 12.831], [0.25, 9.076, 15.518], [0.347, 4.932, 16.039], [7.023, 3.864, 13.81], [3.295, 3.542, 14.01], [2.239, 8.516, 14.26], [6.592, 0.256, 16.11], [2.342, 6.264, 15.762], [4.229, 8.016, 11.989], [8.118, 6.081, 13.642], [9.774, 0.661, 15.22], [3.672, 7.365, 17.546], [9.853, 5.341, 11.728], [2.852, 1.052, 14.54], [2.043, 7.545, 19.349], [1.711, 9.339, 21.384], [0.524, 9.642, 19.272], [9.449, 7.969, 19.858], [9.131, 4.228, 19.861], [8.435, 1.325, 17.047], [0.946, 3.532, 14.474], [5.248, 5.608, 18.039], [1.72, 6.168, 21.634], [6.209, 7.447, 13.315], [3.29, 0.969, 16.842], [4.588, 7.806, 19.951]]}, "structure_after_r2SCAN": {"cell_angstrom": [10.5, 10.5, 31.0], "elements": "O O Si O O Si O O O O Si Si O Si O O Si Si Si O Si O O O Si Si O O O O Si Si O O O O Si O O O O O Si O Si Si O Si O O O O Si O O O O O O O O Si O Si Si Si O O Si O O O O O Hf O O O O O O Hf Hf Hf Hf O Hf Hf O O O O O O O Hf O Hf O O O O O O Hf O Hf Hf O O Hf O Hf O O O O O Hf Hf Hf O O Hf O O O Hf O O O Hf Hf O O Hf O O O O Hf Hf O O O La O La La La La La La O O O O O O La O O O O La O O La O O O La La O", "tags": "100111001101111001110010100101000110100000010100001100010110011111110101211221212111122111112222212112211222112221221111111122221112212212112222111111111111111111111111111111", "positions_angstrom": [[1.876, 4.248, 9.588], [4.109, 6.675, 7.479], [1.584, 4.051, 8.002], [9.072, 10.445, 11.914], [6.442, 5.324, 11.626], [1.87, 2.909, 10.503], [2.352, 7.379, 5.726], [8.678, 5.124, 7.619], [2.607, 2.78, 11.887], [8.743, 3.686, 9.736], [1.629, 8.667, 6.446], [9.715, 6.385, 12.738], [0.937, 9.802, 12.586], [1.683, 8.579, 9.671], [6.518, 9.553, 12.479], [1.655, 8.47, 8.073], [7.398, 9.168, 8.535], [3.348, 6.717, 11.46], [7.489, 10.327, 11.474], [4.553, 7.245, 14.688], [3.836, 0.393, 6.304], [2.869, 3.189, 7.534], [2.863, 6.06, 12.914], [0.127, 3.354, 7.838], [2.979, 6.974, 14.309], [7.943, 5.652, 6.255], [7.91, 9.407, 5.435], [0.23, 9.087, 10.165], [6.96, 10.434, 7.615], [2.11, 7.284, 10.548], [5.672, 6.67, 7.899], [6.789, 10.482, 5.994], [5.194, 10.15, 5.754], [2.856, 9.674, 9.976], [5.142, 2.247, 12.72], [5.534, 3.272, 6.66], [10.205, 9.276, 11.695], [0.074, 8.82, 5.958], [6.182, 8.06, 8.595], [6.534, 6.389, 6.568], [7.602, 4.289, 5.383], [2.514, 9.981, 6.052], [3.943, 3.288, 6.305], [4.556, 0.829, 10.528], [9.007, 8.393, 6.161], [6.395, 9.725, 16.254], [3.984, 0.674, 7.91], [2.973, 6.073, 6.473], [8.116, 2.613, 7.286], [3.692, 1.853, 5.55], [2.207, 1.63, 9.56], [5.43, 3.294, 10.249], [9.042, 3.619, 8.134], [3.614, 4.779, 5.651], [7.008, 1.477, 5.35], [4.025, 5.507, 10.647], [8.846, 6.849, 5.608], [9.101, 3.175, 12.473], [0.295, 2.726, 10.824], [8.65, 8.45, 7.759], [5.913, 5.393, 8.867], [3.405, 0.589, 9.403], [7.014, 1.373, 11.192], [9.624, 3.825, 11.104], [5.501, 1.986, 11.178], [5.519, 4.922, 10.376], [9.426, 7.903, 12.144], [4.772, 9.636, 16.316], [7.038, 2.917, 6.12], [7.669, 9.592, 10.031], [1.665, 5.462, 7.224], [7.126, 8.294, 15.847], [0.98, 6.122, 25.081], [9.84, 6.108, 21.382], [3.205, 4.529, 20.98], [8.62, 7.863, 23.072], [5.899, 0.868, 23.267], [1.641, 3.954, 19.938], [8.664, 2.611, 25.026], [10.697, 2.846, 17.325], [0.974, 2.622, 25.086], [5.886, 9.781, 19.69], [3.248, 7.863, 20.806], [8.444, 7.956, 17.501], [5.94, 4.155, 16.441], [0.972, 9.624, 25.087], [7.372, 4.362, 24.654], [5.936, 6.002, 19.719], [9.536, 9.527, 17.109], [4.187, 3.177, 16.153], [4.424, 0.747, 19.224], [4.399, 4.432, 19.378], [8.62, 4.36, 23.068], [8.664, 9.608, 25.032], [5.899, 4.367, 23.264], [2.122, 7.873, 24.658], [0.649, 0.87, 23.27], [3.192, 0.718, 20.925], [3.37, 7.879, 23.071], [4.215, 2.592, 21.331], [6.864, 9.831, 17.871], [8.62, 0.859, 23.074], [5.899, 7.87, 23.266], [7.368, 9.444, 20.934], [5.556, 2.637, 19.507], [0.647, 7.872, 23.271], [4.784, 2.618, 23.553], [7.37, 7.863, 24.656], [6.821, 4.078, 20.1], [7.873, 3.651, 15.682], [2.12, 0.872, 24.661], [8.669, 6.107, 25.027], [10.035, 2.617, 23.555], [9.474, 1.012, 19.187], [6.223, 2.616, 25.081], [3.415, 9.624, 25.031], [4.623, 6.136, 21.366], [1.763, 1.315, 19.646], [8.546, 4.512, 21.01], [8.566, 7.796, 20.917], [10.732, 2.678, 19.247], [1.932, 9.65, 16.867], [9.767, 6.663, 16.87], [8.6, 0.703, 20.979], [3.371, 4.37, 23.068], [3.42, 6.122, 25.022], [3.418, 2.625, 25.029], [10.037, 6.116, 23.554], [9.805, 9.622, 21.428], [7.313, 6.19, 21.262], [5.605, 4.79, 14.538], [10.033, 9.619, 23.558], [7.369, 0.862, 24.658], [6.766, 1.238, 20.312], [6.227, 6.116, 25.078], [4.787, 6.119, 23.549], [9.565, 2.601, 21.365], [0.649, 4.367, 23.27], [7.362, 7.399, 19.136], [4.62, 9.69, 21.39], [2.125, 4.37, 24.656], [4.783, 9.62, 23.556], [6.222, 9.615, 25.084], [3.37, 0.876, 23.074], [6.331, 2.598, 17.732], [0.654, 6.043, 19.196], [0.289, 6.583, 13.9], [0.471, 1.674, 13.236], [3.673, 10.046, 12.824], [0.407, 9.009, 15.162], [-0.328, 4.815, 15.503], [7.107, 3.557, 13.395], [3.374, 3.665, 13.977], [2.478, 8.489, 14.13], [6.887, 0.515, 15.471], [2.393, 6.233, 15.632], [4.367, 7.877, 11.89], [8.399, 5.834, 13.532], [10.026, 0.673, 14.982], [3.894, 7.551, 17.082], [10.034, 5.37, 11.461], [2.838, 1.051, 14.329], [2.316, 7.696, 18.92], [2.13, 9.518, 20.93], [0.76, 9.699, 18.912], [9.766, 7.93, 19.289], [9.489, 4.346, 19.285], [8.643, 1.4, 16.731], [1.113, 3.53, 14.414], [5.756, 5.796, 17.575], [2.114, 6.241, 21.083], [6.386, 7.225, 13.329], [3.286, 1.023, 16.576], [4.861, 7.948, 19.425]]}, "run_times": ["melt and quench of 2 cells with the learned potential PET-MAD, 64 runs (174 atoms): 2,395 to 6,739 s each on 4 vCPUs (AMD EPYC, Intel Xeon).", "r²SCAN relaxation, 128 runs (174 atoms): 139 to 1,175 s each on 16 vCPUs (AMD EPYC, Intel Xeon).", "HSE06 single point, 4 runs (174 atoms): 492 to 1,382 s each on 16 vCPUs (AMD EPYC, Intel Xeon)."]}